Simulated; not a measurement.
{"formula": "K3CuSn4", "space_group": "Pmmn", "property": "Bader charges", "method": {"name": "r²SCAN, with Bader's analysis of the density", "program": "our DFT code", "known_error": "In our tests on over 100 crystals, our DFT code's and VASP's mean charges of an element differed by 0.01 e in the median, and by about 0.3 e at most, in perchlorates, where our DFT code's match a calculation with all the electrons."}, "notes": ["A Bader charge is not an oxidation state: in a salt it's usually smaller, and in an alloy it also counts how the atoms share the space.", "Our own script averages the atoms' charges, and gives any maximum of the density on a bond between two like atoms of a non-metal or metalloid to those atoms.", "The values leave out spin–orbit coupling.", "The remaining notes are on the crystal's structure and ground state.", "In an intermetallic compound, boride, carbide or silicide of a transition metal, the gap in r²SCAN can be too wide as well as too narrow."], "structure": {"origin_choice": 2, "cell": {"a": 7.041, "b": 12.676, "c": 6.352}, "sites": [["K", "2a", 0.25, 0.25, 0.0506], ["K", "4e", 0.25, 0.0074, 0.6617], ["Cu", "2b", 0.25, 0.75, 0.8124], ["Sn", "4e", 0.25, 0.6302, 0.1555], ["Sn", "4f", 0.5325, 0.25, 0.5301]], "relaxed_in": "r²SCAN", "starting_structure": "a calculated one from the Alexandria database"}, "values": {"mean_charges_e": {"K": 0.77, "Cu": -0.34, "Sn": -0.5}, "mean_basin_volumes_Å3": {"K": 25.2, "Cu": 23.0, "Sn": 46.2}}, "ground_state": {"method": "r²SCAN", "program": "our DFT code", "energy_above_hull_meV_per_atom": 2, "magnetic_order": "none"}, "run_times": {"this_property": ["Our DFT code, r²SCAN single point with Bader charges (16 atoms, 72 k-points): 93 s on 4 vCPUs (Intel Xeon)."]}}